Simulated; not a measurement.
{"step": "SiCl2F* → SiClF* + Cl*", "face": "IrSi(011)", "about": "Part of a network of reactions for the thermal atomic layer deposition of IrSi on itself. The slab was cut from the crystal at rev-vdW-DF2's lattice (a = 5.556, b = 3.295, c = 6.265 Å), and is 7.4 Å thick, with its lowest 50% of atoms held and Si outermost. In rev-vdW-DF2 it had the lowest surface energy, by only 1 to 3%, of 38 endings of 9 low-index faces that aren't polar, each in its smallest cell, at chemical potentials midway between those of the film's equilibria with its two neighbouring solids. In rev-vdW-DF2's tests of this slab with Cl, CO and an adatom, a finer k-mesh than the energies' moved an energy of adsorption by up to 0.03 eV (1.6%), and more held layers by 0.07 eV (4.1%), where the percentages are of those energies' mean size.", "method": "Plane-wave PAW DFT in our DFT code. rev-vdW-DF2 made the structures and vibrations, from starts that learned potentials proposed, and r²SCAN+rVV10, optB88-vdW and RPBE are single points on those structures. optB88-vdW is close kin to rev-vdW-DF2, so their agreement shows little, and RPBE has no dispersion, so it binds large fragments too weakly. A star marks what is adsorbed. Each fragment is alone in its cell on a clean face, where a film that grows is crowded and rough. Energies are electronic, with no zero-point energy unless they say so. The slab is Ir48Si48, with its lowest 48 atoms held, in a cell of 1.57 nm² by 22.5 Å, with a dipole correction. Its k-mesh is 2×2 shifted for structures and 2×2 shifted for energies, which are extrapolated from a Gaussian smearing of 0.2 eV. Each energy had a search for lower electronic states. rev-vdW-DF2's also tested for a magnet, and the other methods have spin only where it found one. Wavenumbers are with the slab held still, so by the reduced mass the stretch of a bond to one of its atoms is too low, by up to about half where that atom is much the lighter. Reactants and products are each at their lowest found, and apart, from runs that aren't among those timed here. Atoms count as bonded within 1.22 times the sum of their covalent radii plus 0.1 Å, and hollows of different stacking aren't told apart.", "search": "The learned potential PET-MAD began 18 scans and 40 guesses with the bonds half made, and refined the lowest, which it also tried at 24 other places. Another learned potential climbed from 32 copies of the lowest tops. DFT tried 3 of the lowest paths, and a lower one may exist. Moves between sites and conformers are taken to be faster than the step. One calculator jumped between all these structures, which is the likely cause of any warning on its trajectory's energy.", "known_errors": ["Against 15 barriers of small molecules on Ru, Rh, Ir and NiAl, derived from measurements (three are those of functionals that match molecular beams, one of them RPBE), the mean absolute error was 0.41 eV (46% of the mean size) in rev-vdW-DF2, 0.50 (55%) in r²SCAN+rVV10, 0.35 (39%) in optB88-vdW and 0.16 (18%) in RPBE. On average rev-vdW-DF2 put the 7 from the gas 0.56 eV (77%) too low, the 5 splittings on the surface 0.29 eV (31%) too low and the 3 recombinations 0.28 eV (22%) too high. In rev-vdW-DF2, 29 differences between them of over 0.2 eV (0.87 on average) were 58% off, and 86% had the right sign. So rev-vdW-DF2 missed our pass mark (0.2 eV and 25%, with differences under 50% off and 85% right in sign). RPBE met it. Trends between faces are barely tested. No measured case had a halogen, a precursor or a large ligand, or was on Mo or a silicide.", "A random 162 steps were searched again on PET-MAD alone, about three times as hard and from another seed. In rev-vdW-DF2 its top was over 0.1 eV lower (about 14% of a typical barrier) in 24, and that much higher in 11. Only 10 of the lower ones were converged saddles that lead to the products, and those were at most 0.5 eV lower.", "As a test of the program alone, VASP made r²SCAN+rVV10 single points on the same structures for 1099 steps of smaller fragments without spin. Its barriers differed from our DFT code's by a mean 0.004 eV (0.6% of their mean size), and by at most 0.03."], "outcome": "The top is a saddle that was converged on DFT's forces, with a negative curvature along its mode. DFT relaxations from its two sides gave the structures before and after it. Those could stop at 0.05 eV/Å, so either may be a shelf and no true minimum.", "top_above_the_reactants_eV": {"rev-vdW-DF2": 0.01, "r²SCAN+rVV10": 0.01, "optB88-vdW": 0.02, "RPBE": 0.04, "range": "0.03 eV, of values near zero (0.01 eV without RPBE)"}, "reaction_energy_eV": {"rev-vdW-DF2": -0.6, "r²SCAN+rVV10": -0.68, "optB88-vdW": -0.58, "RPBE": -0.68, "range": "0.10 eV, 16% of their mean size (0.10 eV without RPBE)", "signs": "agree"}, "rates": {"about": "By transition-state theory, at kT/h over the highest in free energy of the top and the two sides, with no tunnelling, diffusion or count of equivalent paths. Where two fragments meet, a constant is per site, and is to be multiplied by both coverages. The adsorbate's atoms vibrate harmonically on a rigid slab, with imaginary modes and those under 50 cm⁻¹ raised to that, which understates the entropy of what is loosely bound.", "°C": [200, 300, 400], "forward": {"rev-vdW-DF2_zero_point_change_to_the_top_eV": -0.01, "rev-vdW-DF2_prefactor_over_the_top_at_300_°C_per_s": "3.3e+12", "log10_rate_constant_per_s": {"rev-vdW-DF2": [12.5, 12.6, 12.6], "r²SCAN+rVV10": [12.6, 12.6, 12.6], "optB88-vdW": [12.4, 12.4, 12.5], "RPBE": [12.2, 12.3, 12.3], "range": [0.4, 0.3, 0.3], "range_without_RPBE": [0.2, 0.2, 0.1]}}, "backward": {"rev-vdW-DF2_zero_point_change_to_the_top_eV": -0.01, "rev-vdW-DF2_prefactor_over_the_top_at_300_°C_per_s": "2.7e+12", "log10_rate_constant_per_s": {"rev-vdW-DF2": [6.1, 7.2, 8.0], "r²SCAN+rVV10": [5.3, 6.5, 7.4], "optB88-vdW": [6.1, 7.2, 8.0], "RPBE": [4.9, 6.2, 7.1], "range": [1.2, 1.0, 0.9], "range_without_RPBE": [0.8, 0.7, 0.6]}}}, "in_rev-vdW-DF2": {"apart": {"SiCl2F*": "Si to 1 Ir; Cl to 1 Si", "Cl*": "Cl to 1 Si", "SiClF*": "Si to 2 Ir"}, "along_the_path": {"before": {"eV_against_the_top_on_the_structures_mesh": -0.01, "parting_Si2–Cl3_Å": 2.29, "bonded": "Si to 1 Ir; Cl to 1 Si"}, "top": {"eV_against_the_top_on_the_structures_mesh": 0.0, "parting_Si2–Cl3_Å": 2.43, "bonded": "Si to 1 Ir; Cl to 1 Si"}, "after": {"eV_against_the_top_on_the_structures_mesh": -0.67, "parting_Si2–Cl3_Å": 3.85, "bonded": "Si to 2 Ir; Cl to 1 Si"}}, "at_the_top": {"bonds_to_the_slab_Å": {"Si2–Ir(s)": [2.27], "Cl3–Si(s)": [2.3]}, "own_bonds_Å": {"F1–Si2": 1.61, "Si2–Cl3": 2.43, "Si2–Cl4": 2.07}, "bader_charge_e": 0.04, "bader_charges_e": {"F1": -0.86, "Si2": 2.31, "Cl3": -0.68, "Cl4": -0.73}, "work_function_eV": {"clean": 4.95, "with_it": 5.07}, "d_band_centre_of_the_bonded_atoms_when_clean_eV": -2.08, "largest_move_of_a_slab_atom_Å": 0.15, "wavenumbers_cm-1": "44i 41 59 74 123 158 197 217 261 329 541 839", "structure_Å": "F1 0.00 0.00 2.16; Si2 0.16 -1.45 1.49; Cl3 2.42 -1.67 2.36; Cl4 -0.79 -2.73 2.81; Ir(s) 0.57 -1.98 -0.68; Si(s) 2.90 -1.65 0.12"}}, "run_times": ["a search for a fragment's poses with the learned potential PET-MAD (100 atoms): 411 s on 16 vCPUs (AMD EPYC).", "a search for a step's saddles with the learned potential PET-MAD (100 atoms): 797 s on 16 vCPUs (AMD EPYC).", "rev-vdW-DF2 search for a saddle and its ends in our DFT code, with the learned potential PET-MAD choosing the steps (100 atoms): 1,529 s on 16 vCPUs (Intel Xeon).", "rev-vdW-DF2 relaxation of a slab in our DFT code (96 atoms): 55 s on 16 vCPUs (AMD EPYC).", "rev-vdW-DF2 single point on a slab in our DFT code, with a search for lower electronic states, 3 runs (96 to 100 atoms): 24 to 558 s each on 16 vCPUs (AMD EPYC, Intel Xeon).", "r²SCAN+rVV10 single point on a slab in our DFT code, with a search for lower electronic states, 2 runs (96 to 100 atoms): 126 to 330 s each on 16 vCPUs (AMD EPYC).", "optB88-vdW single point on a slab in our DFT code, with a search for lower electronic states, 2 runs (96 to 100 atoms): 24 to 60 s each on 16 vCPUs (AMD EPYC).", "RPBE single point on a slab in our DFT code, with a search for lower electronic states, 2 runs (96 to 100 atoms): 22 to 81 s each on 16 vCPUs (AMD EPYC, Intel Xeon).", "searches for saddles and their ends with a learned potential, and not DFT (100 atoms): 23 s on one shared H100.", "rev-vdW-DF2 force constants of an adsorbate by finite differences in our DFT code (100 atoms): 978 s on 16 vCPUs (Intel Xeon)."]}